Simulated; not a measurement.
{"formula": "RbCrCl3", "space_group": "C2/c", "property": "band gap", "method": {"name": "HSE06, without phonons or spin–orbit coupling", "program": "dft", "known_error": "In our tests on 44 magnetic insulators of 3d metals, HSE06 missed the measured gap, mostly an edge of absorption, by 0.7 eV on average, and was usually too wide."}, "notes": ["The least direct gap is taken within one spin.", "HSE06's band edges were sought on its k-mesh, at points where the ground state's bands lie at or near their edges, and where its own levels pointed to a narrower gap. So a place that symmetry doesn't fix is usually taken from those bands, and is only rough.", "Excitations within a partly filled d shell can absorb light far below this gap.", "Coordinates of k are in the reciprocal axes of the conventional cell.", "The remaining notes are on the crystal's structure and ground state.", "r²SCAN+U+rVV10 can choose the wrong magnetic order, or give one to a crystal that really has none."], "structure": {"cell": {"a": 12.09, "b": 6.942, "c": 12.392, "beta": 93.18}, "sites": [["Rb", "8f", 0.166, 0.4816, 0.3712], ["Cr", "4a", 0, 0, 0], ["Cr", "4e", 0, 0.9653, 0.25], ["Cl", "8f", 0.0789, 0.2136, 0.1399], ["Cl", "8f", 0.0841, 0.2738, 0.6427], ["Cl", "8f", 0.1674, 0.0144, 0.9073]], "relaxed_in": "r²SCAN+U+rVV10 (U = 1 eV on Cr)", "starting_structure": "a calculated one from the Materials Project"}, "values": {"band_gap_eV": 3.23, "gap_type": "between opposite spins", "valence_top_at": "Γ", "conduction_bottom_at": "zone-boundary point k = (1, 0, −0.5)", "least_direct_gap_eV": 3.31, "least_direct_gap_at": "near k = (0.04, 0.46, 0.02)", "sizes_of_the_largest_moments_within_atomic_spheres_μB": {"Cr": 3.42}}, "ground_state": {"method": "r²SCAN+U+rVV10", "program": "dft", "energy_above_hull_meV_per_atom": 0, "band_gap_eV": 1.56, "magnetic_order": "ferrimagnetic"}, "notes_on_the_results": {"notes": ["The valence top is in the spin of the positive moments, and the conduction bottom in the other.", "The remaining notes are on the crystal's structure and ground state.", "The crystal's relaxation began in space group C2 with 20 atoms in the primitive cell, and ended within 0.03 Å of the higher symmetry of space group C2/c.", "Its opposed Cr moments are equal, as in an antiferromagnet, and it counts as ferrimagnetic only because no symmetry relates their sites."]}, "run_times": {"this_property": ["HSE06 single point with band energies (20 atoms, 18 k-points, bands at 6 k-points, spin-polarised): 63 s on 16 vCPUs (AMD EPYC)."]}}